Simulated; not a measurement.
{"formula": "Sc6HfAl", "space_group": "P4/mmm", "property": "magnetic ground state among collinear orders", "method": {"name": "r²SCAN", "program": "dft", "known_error": "On metals with no moment on V to Ni or in an f shell in our tests, it told rightly whether a magnet has a net moment or is an antiferromagnet in 4 of 7, gave moments to 7 of 18 that have no magnetic order, and made weak magnets' moments several times too large. Its competing phases and elements may have used any of our builds. Put on one zero, their energies agreed within 0.13 meV per atom in nine of ten, but about one magnetic run in fifty ended in another state."}, "notes": ["The moments are spins alone, and a site's is that within a sphere whose radius is about 0.4 of its atom's shortest bond.", "A label such as Sc1 counts that element's sites, in the structure's order.", "The values with spin–orbit coupling rest on a further run, with no atom moved and the spins started along c. All the others leave it out."], "caution": "Some of these results are doubtful; see the notes after them.", "values": {"magnetic_order": "antiferromagnetic", "kind_of_order_is_decided_in_this_method": false, "net_moment_μB_per_formula_unit": 0.0, "site_moments_μB": {"Sc1": [0.16, -0.16, 0.0], "Sc2": [0.24, -0.24]}, "with_spin_orbit": {"sizes_of_spin_moments_μB": {"Sc": {"from": 0.0, "to": 0.24}}}, "without_it_on_the_same_k_points": {"sizes_of_spin_moments_μB": {"Sc": {"from": 0.0, "to": 0.25}}}, "list_of_orders": [{"order": "the ground state's order (spins opposed in half of the Sc2–Sc2 pairs at 3.14 Å and none at 4.56 Å)", "energy_meV_per_magnetic_atom": -1.6}, {"order": "spins opposed in all of the Sc2–Sc2 pairs at 3.14 Å and none at 4.56 Å (0.2 μB on only 2/3 of the Sc)", "energy_meV_per_magnetic_atom": -1.1}, {"order": "spins opposed in all of the Sc2–Sc2 pairs at 3.14 Å and 2/3 at 4.56 Å (0.2 μB on only 2/3 of the Sc)", "energy_meV_per_magnetic_atom": -0.2}, {"order": "parallel spins (0.2 μB on only 2/3 of the Sc)", "energy_meV_per_magnetic_atom": 0}]}, "structure": {"cell": {"a": 6.374, "c": 4.555}, "sites": [["Sc", "2e", 0, 0.5, 0.5], ["Sc", "4j", 0.247, 0.247, 0], ["Hf", "1b", 0, 0, 0.5], ["Al", "1d", 0.5, 0.5, 0.5]], "relaxed_in": "r²SCAN", "starting_structure": "a calculated one from the Alexandria database"}, "ground_state": {"method": "r²SCAN", "program": "dft", "energy_above_hull_meV_per_atom": 112}, "notes_on_the_results": {"notes": ["By their coarse meshes of k-points, the list's energies can be several meV off.", "The magnetic order is undecided, since the lowest states are too close to rank with confidence. One of them has a net moment of 1.4 μB per formula unit, and the values are for another. Spins are opposed in half of the Sc2–Sc2 pairs at 3.15 Å and in none of the Sc1–Sc2 pairs at 3.20 Å. The spins form (100) layers 1.6 to 3.1 Å apart, three up and three down. DFT often gives a metal weak moments that the real one lacks, so this one's may not be real.", "This is the lowest state found from 22 collinear starts. The list's distances and energies, per magnetic atom, are from rougher runs with fewer k-points, on the structure relaxed from parallel spins. With the two compared states relaxed and with the full k-points, this state lies 2.1 meV per magnetic atom below parallel spins. The list leaves out further states, from +3.7 up. The atoms that count as magnetic here are 5/6 of the Sc.", "In its magnetic order, a distortion strains the crystal by up to 0.3%, which is averaged out in the structure that is given."]}}